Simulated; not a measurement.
{"formula": "Ag3VSe2S2", "space_group": "Cmm2", "property": "band gap", "method": {"name": "HSE06, without phonons or spin–orbit coupling, but for the values that name the coupling", "program": "dft", "known_error": "In our tests on nine compounds of Cu with an early transition metal, HSE06 was usually too wide, by 0.3 eV on average, and in two such oxides of Ag it was within 0.25."}, "notes": ["Coordinates of k are in the reciprocal axes of the conventional cell."], "structure": {"cell": {"a": 8.184, "b": 8.775, "c": 5.996}, "sites": [["Ag", "2a", 0, 0, 0], ["Ag", "4c", 0.25, 0.25, 0.5033], ["V", "2a", 0, 0, 0.4994], ["Se", "4d", 0.2411, 0, 0.7286], ["S", "4e", 0, 0.2061, 0.2837]], "relaxed_in": "r²SCAN+rVV10", "starting_structure": "a calculated one from the Open Quantum Materials Database"}, "values": {"band_gap_eV": 1.59, "gap_type": "indirect", "valence_top_at": "zone-boundary point k = (0, 1, 0.5)", "conduction_bottom_at": "zone-boundary point k = (0, 0, 0.5)", "least_direct_gap_eV": 1.86, "least_direct_gap_at": "zone-boundary point k = (0, 1, 0)", "band_gap_with_spin_orbit_eV": 1.58}, "ground_state": {"method": "r²SCAN+rVV10", "program": "dft", "energy_above_hull_meV_per_atom": 102, "band_gap_eV": 0.79, "magnetic_order": "none"}, "notes_on_the_results": {"notes": ["The gap with spin–orbit coupling is HSE06's, less the 0.01 eV that the coupling takes from the gap in r²SCAN on this structure."]}, "run_times": {"this_property": ["HSE06 single point with band energies (8 atoms, 105 k-points, bands at 7 k-points): 54 s on 16 vCPUs (AMD EPYC).", "r²SCAN single point, 2 runs (8 atoms): 9 s (48 k-points) and 26 s (200 k-points) on 4 vCPUs (AMD EPYC).", "r²SCAN single point with band energies (8 atoms, 108 k-points, bands at 118 k-points): 14 s on 16 vCPUs (AMD EPYC).", "r²SCAN single point with band energies (8 atoms, 108 k-points, bands at 18 k-points): 16 s on 4 vCPUs (AMD EPYC).", "r²SCAN+SOC single point with band energies (8 atoms, 105 k-points, with a search for the band edges over many further k-points): 38 s on 16 vCPUs (AMD EPYC).", "Together these used 32 vCPU-minutes.", "Of these, the runs added for a study of the band edges with spin–orbit coupling (methods run: r²SCAN, r²SCAN+SOC) used 17 vCPU-minutes.", "A calculation may also rest on runs that weren't added for it."]}}